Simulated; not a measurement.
{"formula": "Ca11AlSb9", "space_group": "Iba2", "property": "effective masses", "method": {"name": "r²SCAN+rVV10 without spin–orbit coupling or phonons, as the bare bands' conductivity masses, averaged over each edge's carriers at 300 K", "program": "The DFT code and BoltzTraP2 26.3.1", "known_error": "In our tests against HSE06 with spin–orbit coupling, r²SCAN's mean masses were 8% off for the electrons of 12 semiconductors and 13% off for the holes of nine, which were mostly too light."}, "notes": ["A carrier's mass is the harmonic mean over directions.", "The distance to the next band is the least at one k-point, among the states within 0.1 eV of the edge.", "Spin–orbit coupling on its heavy atoms can change the masses markedly.", "Coordinates of k are in the reciprocal axes of the conventional cell.", "The remaining notes are on the crystal's structure and ground state.", "The gap in r²SCAN+rVV10 is typically 20 to 30% too narrow, by our tests.", "With spin–orbit coupling a gap in r²SCAN+rVV10 is usually too narrow, so it needn't be nearer the real one than the gap without."], "caution": "The crystal's structure or ground state is in some doubt; see the notes after the results.", "structure": {"cell": {"a": 11.769, "b": 12.456, "c": 16.72}, "sites": [["Ca", "4a", 0, 0, 0], ["Ca", "8c", 0.0728, 0.2761, 0.0188], ["Ca", "8c", 0.0925, 0.2741, 0.3383], ["Ca", "8c", 0.1611, 0.1754, 0.6786], ["Ca", "8c", 0.1833, 0.4423, 0.8067], ["Ca", "8c", 0.1829, 0.4475, 0.5507], ["Al", "4a", 0, 0, 0.2812], ["Sb", "4b", 0, 0.5, 0.4273], ["Sb", "8c", 0.0355, 0.3905, 0.181], ["Sb", "8c", 0.1306, 0.1144, 0.1761], ["Sb", "8c", 0.1425, 0.1353, 0.8651], ["Sb", "8c", 0.1764, 0.1777, 0.4972]], "relaxed_in": "r²SCAN+rVV10", "starting_structure": "a calculated one from the Materials Project"}, "values": {"electron_mass_mₑ": 1.3, "electron_masses_by_direction_mₑ": {"along b": 0.64, "along c": 1.5, "along a": 10}, "electron_density_of_states_mass_mₑ": 3.0, "effective_density_of_conduction_states_at_300_K_per_cm3": 1.3e+20, "conduction_bottom_at": "near k = (0, 0.57, 0)", "distance_to_the_next_conduction_band_eV": 0.0, "hole_mass_mₑ": 0.51, "hole_masses_by_direction_mₑ": {"along b": 0.45, "along a": 0.53, "along c": 0.56}, "hole_density_of_states_mass_mₑ": 1.1, "effective_density_of_valence_states_at_300_K_per_cm3": 3.1e+19, "valence_top_at": "Γ", "distance_to_the_next_valence_band_eV": 0.0}, "ground_state": {"method": "r²SCAN+rVV10", "program": "dft", "energy_above_hull_meV_per_atom": 2, "magnetic_order": "none"}, "notes_on_the_results": {"notes": ["The remaining notes are on the crystal's structure and ground state.", "The ground state's band edges weren't searched for again with spin–orbit coupling, so its gap with that may be too wide."]}, "run_times": {"this_property": ["r²SCAN+rVV10 single point with band energies, 7 runs (42 atoms, 2×2×2 k-mesh): from 19 s (bands at 1 k-point) to 11 min (bands at 270 k-points) on 16 vCPUs, summing to 39 min.", "BoltzTraP2, band interpolation and Boltzmann transport (42 atoms, 10 bands, 589 irreducible k-points): 6 s on 4 vCPUs (AMD EPYC).", "Together these used 10 vCPU-hours."]}}